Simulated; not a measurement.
{"formula": "LaSi5", "space_group": "C2/m", "property": "orbital make-up of the electronic states", "method": {"name": "r²SCAN, with Löwdin's projections of the states", "program": "our DFT code", "known_error": "In our tests on 61 crystals, our DFT code and VASP agreed within 0.05 eV on a centre and 1 point on a share nine times in ten, but another choice of orbitals often changes a share by 10 to 60% of itself, and typically moves a centre by 0.1 eV, or by 0.3 for an early metal's d and 0.7 for a metal's p."}, "notes": ["Our DFT code projects the states on free atoms' orbitals, made orthogonal by Löwdin's method, and our own script averages over energy, so counts and shares are approximate.", "A shell's centre is the mean energy of the middle 80% of its filled states, over all its element's atoms, and its marks are the means around their 10% and 90% points. Its count includes its share of the bonds, so a formally empty shell has one too.", "Energies are from the Fermi level, and states are counted down to −12 eV, or −17 for La 5d and Si 3p. A shell may have gaps between its marks, so its centre is a mean and needn't be a level. Weight in a distant band can pull a mark far out, and the centre too.", "Densities of states are of both spins, and are converged to about 5%, except beside narrow peaks and in dips. Those at the Fermi level are averaged over about 0.1 eV, so beside a steep edge they take in its tail.", "The rest of the states lies in shells that aren't named, such as most elements' outer s, or in no orbital, as between the atoms. Most metals' empty p shells aren't projected on, so their neighbours' counts and shares take in part of that weight.", "The d shell of La is wide enough to take in part of the neighbours' states, so its weight in the filled states and at the Fermi level can be too high.", "The f shell of La is empty in the free atom, so its count is mixed in from other states, and its weight in the filled states and at the Fermi level depends much on the projection."], "values": {"filled_shells": {"La 5d": {"electrons_per_atom": 2.2, "centre_eV": -3.0, "lower_mark_eV": -8.8, "upper_mark_eV": -0.6}, "La 4f": {"electrons_per_atom": 0.2, "centre_eV": -1.8, "lower_mark_eV": -5.8, "upper_mark_eV": -0.3}, "Si 3p": {"electrons_per_atom": 2.7, "centre_eV": -3.76, "lower_mark_eV": -8.6, "upper_mark_eV": -1.2}}, "states_at_the_fermi_level_per_eV_per_atom": 0.098, "mean_states_per_eV_per_atom_in_ranges_from_the_fermi_level": {"−1.5 to 0 eV": 0.31, "−0.3 to 0 eV": 0.19, "0 to 0.3 eV": 0.18, "0 to 1.5 eV": 0.45}, "shares_at_the_fermi_level_percent": {"Si 3p": 50, "La 5d": 23, "La 4f": 7, "the rest": 20}, "states_at_the_fermi_level_per_eV_per_atom_of_its_element": {"La 5d": 0.14, "La 4f": 0.04, "Si 3p": 0.059}}, "structure": {"cell": {"a": 15.022, "b": 3.919, "c": 8.913, "beta": 106.36}, "sites": [["La", "4i", 0.0788, 0, 0.2565], ["Si", "4i", 0.1389, 0, 0.6967], ["Si", "4i", 0.1682, 0, -0.0262], ["Si", "4i", 0.261, 0, 0.5798], ["Si", "4i", 0.4314, 0, 0.0374], ["Si", "4i", 0.4517, 0, 0.3722]], "relaxed_in": "r²SCAN", "starting_structure": "a calculated one from the Materials Project"}, "ground_state": {"method": "r²SCAN", "program": "our DFT code", "energy_above_hull_meV_per_atom": 187, "magnetic_order": "none"}, "notes_on_the_results": {"notes": ["Within 1.5 eV of the Fermi level the density of states, per eV and atom and averaged over about 0.1 eV, is highest (0.85) at the upper end of that range. Within 1.5 eV of the Fermi level it is lowest (0.082) at +0.05 eV."]}, "run_times": {"this_property": ["Our DFT code, r²SCAN single point with density of states (12 atoms, 324 k-points, 2,312-point k-mesh for the density of states): 42 s on 16 vCPUs (AMD EPYC)."]}}